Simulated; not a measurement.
{"formula": "La2NiIr3P4", "space_group": "P-4m2", "property": "relaxed structure and formation energy", "method": {"name": "r²SCAN", "program": "dft", "known_error": "On magnetic metals in our tests, it missed measured formation enthalpies by 0.08 eV per atom and volumes by 2% on average. Its competing phases and elements may have used any of our builds. Put on one zero, their energies agreed within 0.13 meV per atom in nine of ten, but about one magnetic run in fifty ended in another state."}, "notes": ["A learned potential took the relaxation's first steps, and DFT finished it. No distortion of lower symmetry was looked for, except any that an order of spins or orbitals brings, so the crystal may be unstable against one.", "The values with spin–orbit coupling rest on a further run, with no atom moved and the spins started along c. All the others leave it out.", "The hull is built from a list of measured and predicted phases of these elements, in the same method. Most of those were relaxed by a learned potential and then loosely by DFT, which in a few left the potential's cell as it was.", "In our tests the cohesive energies of 22 transition metals missed by 0.4 eV per atom on average, and a compound carries its elements' errors in proportion.", "The states at the Fermi level are averaged over about 0.1 eV.", "A label such as Ir1 counts that element's sites, in the structure's order.", "Our list of phases has no other structure of this formula, so none was compared."], "caution": "Some of these results are doubtful; see the notes after them.", "values": {"formation_energy_eV_per_atom": -1.098, "energy_above_hull_meV_per_atom": 41, "cohesive_energy_eV_per_atom": 5.84, "band_gap_eV": 0.0, "states_at_fermi_level_per_eV_per_atom": 0.48, "unenhanced_sommerfeld_coefficient_mJ_per_K2_per_mol_of_atoms": 1.12, "density_g_per_cm3": 10.2, "volume_Å3_per_atom": 16.89, "magnetic_order": "ferromagnetic", "kind_of_order_is_decided_in_this_method": false, "net_moment_μB_per_formula_unit": 0.97, "formation_energy_with_spin_orbit_eV_per_atom": -1.092, "band_gap_with_spin_orbit_eV": 0.0, "states_at_fermi_level_with_spin_orbit_per_eV_per_atom": 0.54, "dimensions_of_bonding": 3, "is_polar": false, "nearest_neighbours_Å": {"Ir–P": 2.36, "Ni–P": 2.45, "La–P": 3.15}, "neighbours": {"La": "8 P (4 at 3.15 and 4 at 3.19 Å), 2 Ni at 3.20 Å and 7 Ir (2 at 3.20, 4 at 3.25 and 1 at 3.41 Å) [1 more P at 3.67 Å]", "Ni": "4 P at 2.45 Å, 4 Ir at 2.98 Å and 4 La at 3.20 Å [NiP₄ tetrahedron, angles 105 to 118°]", "Ir1": "4 P at 2.45 Å, 4 Ni at 2.98 Å and 4 La at 3.20 Å [IrP₄ tetrahedron, angles 105 to 118°]", "Ir2": "5 P (4 at 2.36 and 1 at 2.44 Å) and 5 La (4 at 3.25 and 1 at 3.41 Å) [distorted IrP₅ square pyramid]", "P1 and P2": "4 Ir at 2.36 Å and 4 La at 3.15 Å", "P3": "3 Ir (1 at 2.44 and 2 at 2.45 Å), 2 Ni at 2.45 Å and 4 La at 3.19 Å"}, "shortest_distances_of_other_pairs_Å": {"Ir–Ir": 3.65}, "lowest_mixture_of_other_formulas": [{"formula": "LaIr2P2", "space_group": "C2", "share_of_atoms": 0.733, "formation_energy_eV_per_atom": -1.153, "structure_is_from": "our own calculations"}, {"formula": "LaNi5P3", "space_group": "Cmcm", "share_of_atoms": 0.18, "formation_energy_eV_per_atom": -0.864, "structure_is_from": "the Materials Project"}, {"formula": "LaP", "space_group": "Fm-3m", "share_of_atoms": 0.067, "formation_energy_eV_per_atom": -1.823, "structure_is_from": "the Materials Project"}, {"formula": "IrP2", "space_group": "P2_1/c", "share_of_atoms": 0.02, "formation_energy_eV_per_atom": -0.829, "structure_is_from": "the Materials Project"}], "energy_above_that_mixture_meV_per_atom": 41}, "structure": {"cell": {"a": 4.212, "c": 9.522}, "sites": [["La", "2g", 0, 0.5, 0.2535], ["Ni", "1a", 0, 0, 0], ["Ir", "1b", 0.5, 0.5, 0], ["Ir", "2g", 0, 0.5, 0.6111], ["P", "1c", 0.5, 0.5, 0.5], ["P", "1d", 0, 0, 0.5], ["P", "2g", 0, 0.5, 0.8676]], "relaxed_in": "r²SCAN", "before_relaxation": {"source": "a calculated one from the Alexandria database", "space_group": "P-4m2", "cell": {"a": 4.239, "c": 9.475}, "sites": [["La", "2g", 0, 0.5, 0.2536], ["Ni", "1a", 0, 0, 0], ["Ir", "1b", 0.5, 0.5, 0], ["Ir", "2g", 0, 0.5, 0.6125], ["P", "1c", 0.5, 0.5, 0.5], ["P", "1d", 0, 0, 0.5], ["P", "2g", 0, 0.5, 0.8692]]}}, "notes_on_the_results": {"notes": ["Through its 8 P, La shares faces with 4 La and 5 Ir, edges with 4 La, 2 Ni and 2 Ir, and corners with 4 La, 4 Ni and 8 Ir. Through its 4 P, Ni shares edges with 4 La and 4 Ir, and corners with 8 La, 4 Ni (Ni–P–Ni 118°) and 4 Ir. Through its 4 P, Ir1 shares edges with 4 La and 4 Ni, and corners with 8 La and 8 Ir (Ir–P–Ir 118 to 121°). Through its 5 P, Ir2 shares faces with 5 La, edges with 4 Ir, and corners with 4 La, 2 Ni and 6 Ir (Ir–P–Ir 121 to 127°).", "The formation energy is relative to double hcp La, ferromagnetic fcc Ni, fcc Ir and black P (measured enthalpies usually start from red P or else from white P, which lies higher).", "The magnetic order is undecided, since the lowest states are too close to rank with confidence. DFT often gives a metal weak moments that the real one lacks, so this one's may not be real.", "Spin–orbit coupling takes its largest spin moment from 0.64 to 0.19 μB."]}, "run_times": {"relaxation_and_ground_state": ["The learned potential PET-OMat, first guess at the structure, which DFT may not use (10 atoms): 10 s on 4 vCPUs (AMD EPYC).", "r²SCAN single point, 12 runs: from 11 s (10 atoms, 196 k-points, light settings) to 57 s (20 atoms, 98 k-points, spin-polarised, light settings) on 4 vCPUs (AMD EPYC), summing to 4.9 min.", "r²SCAN single point, 6 runs (spin-polarised): from 17 s (10 atoms, 576 k-points) to 54 s (20 atoms, 108 k-points, light settings) on 16 vCPUs (AMD EPYC), summing to 3.2 min.", "r²SCAN relaxation, 4 runs: from 11 s (10 atoms, 256 k-points, 5 steps) to 3.5 min (20 atoms, 120 k-points, spin-polarised, 6 steps) on 16 vCPUs (AMD EPYC), summing to 5.5 min.", "r²SCAN single point with band energies (10 atoms, 576 k-points, bands at 144 k-points, spin-polarised): 31 s on 16 vCPUs (AMD EPYC).", "r²SCAN single point with density of states (10 atoms, 147 k-points, 1,176-point k-mesh for the density of states, spin-polarised): 18 s on 16 vCPUs (AMD EPYC).", "r²SCAN+SOC single point with density of states (10 atoms, 147 k-points, 1,176-point k-mesh for the density of states): 50 s on 16 vCPUs (AMD EPYC).", "Together these used 3.1 vCPU-hours."]}}